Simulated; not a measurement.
{"material": "amorphous Ti₆₁Hf₃₂Al₇ oxide", "family": "amorphous high-κ oxides", "design": {"base": "Ti", "second": "Al", "second_percent": 7, "third": "Hf", "third_percent": 32, "fourth": null, "fourth_percent": 0, "nitrogen": 0}, "nominal_atomic_percent": {"Al": 2.36, "Hf": 10.79, "O": 66.27, "Ti": 20.57}, "method": "One cell of this glass, which learned potentials quenched from the melt and DFT then relaxed. One cell's values scatter about the glass's. Springs kept the hot anions from pairing. So fast a quench leaves more disorder than a real glass has, and the composition may really crystallise or unmix. VASP then calculated the cells in r²SCAN+rVV10 at one k-point, without spin. A cell counts as relaxed if no force is over 0.15 eV/Å. A learned potential proposes how the ions follow a strain or a field, and directions in which it slides are pinned. That can leave one cell's modulus a fifth too high. The moduli are Voigt's averages, an upper bound. Neighbours are counted within 1.32 times the cation's usual distance to its three nearest anions, and their means are over the cations. The mean bond length averages each kind of bond's median. The formation energy is from the elements' crystals and molecules, whose runs had their own cutoff and k-meshes, with no correction. The electrons' responses are plain r²SCAN's. The spectrum is of independent electrons on a finer mesh, with the empty bands raised by HSE06's shift. Tauc's line is fitted where α is 30,000 to 200,000 per cm, and no gap is given where it ends well below the cells' lowest transitions. The index is at 633 nm, from ε∞ in a finite field, with that spectrum's dispersion.", "check_against_measurements": {"summary": "Against measurements on dense films and bulk glasses of oxides and oxynitrides, this method's mean error, and its root-mean-square error in a change, were: density 1% low and 5% (45 cases); Young's modulus 18% low and 21% (29 cases); index 1% high and 3% (34 cases); dielectric constant κ 3% low and 37% (76 cases); Tauc gap 13% low and 23% (31 cases, and 1 with no value). Over amorphous materials of all sorts, they were 1% high and 2% for 50 bond lengths, and 1% high and 13% for 53 coordination numbers. No formation energy or thermal conductivity was compared.", "properties": {"density": {"bar": "met", "least_change_taken_as_resolved": "12%"}, "Young's modulus": {"bar": "missed, with an error in a change of 21% (23% among films), against a bar of 11% and 64% for predicting no change", "least_change_taken_as_resolved": "26%"}, "refractive index": {"bar": "missed, with an error in a change of 4.1% among films, against a bar of 3.5% and 19% for predicting no change", "least_change_taken_as_resolved": "7%"}, "dielectric constant κ": {"bar": "missed, with an error in a change of 37% (45% among films), against a bar of 15% and 90% for predicting no change", "least_change_taken_as_resolved": "57%"}, "Tauc gap": {"bar": "missed, with an error in a change of 23%, against a bar of 9% and 39% for predicting no change", "least_change_taken_as_resolved": "26%"}, "mean bond length": {"bar": "missed, with an error in a change of 2.7% among films, against a bar of 2% and 22% for predicting no change", "least_change_taken_as_resolved": "4%"}, "mean coordination number": {"bar": "missed, with an error in a change of 13% (15% among films), against a bar of 10% and 69% for predicting no change", "least_change_taken_as_resolved": "17%"}}}, "atoms_in_the_cell": {"Al": 2, "Hf": 11, "O": 67, "Ti": 21}, "density_g_per_cm3": 5.685, "youngs_modulus_gpa": 109.191, "mean_coordination": 5.735, "mean_bond_length_angstrom": 1.993, "formation_energy_ev_per_atom": -3.428, "static_dielectric_constant": 22.491, "refractive_index": 2.231, "tauc_gap_ev": 4.37, "bulk_modulus_gpa": 101.146, "shear_modulus_gpa": 41.358, "electronic_dielectric_constant": 4.741, "hse06_gap_between_levels_at_gamma_ev": 4.376, "failures": [], "structure_from_the_learned_potential": {"cubic_cell_side_angstrom": 10.592, "positions_angstrom": {"Al": [[0.077, 2.685, 9.827], [3.121, 2.061, 9.938]], "Hf": [[9.473, 8.298, 3.359], [5.567, 5.926, 6.407], [9.356, 8.064, 0.098], [4.34, 2.888, 4.56], [5.454, 3.773, 9.654], [3.648, 9.135, 4.954], [2.125, 7.943, 1.402], [2.037, 0.18, 2.685], [0.591, 9.788, 5.529], [7.792, 0.728, 8.846], [8.005, 1.288, 4.275]], "O": [[4.012, 7.041, 5.417], [9.938, 8.194, 5.455], [1.719, 6.179, 4.877], [8.35, 8.839, 1.752], [4.151, 2.447, 8.569], [5.716, 0.19, 8.815], [2.999, 10.192, 8.989], [6.481, 0.86, 5.567], [5.403, 8.121, 8.962], [2.331, 7.432, 8.576], [8.419, 6.705, 4.008], [0.717, 0.058, 7.401], [1.026, 1.782, 2.176], [7.65, 9.76, 7.247], [5.599, 9.941, 1.096], [5.51, 9.098, 4.047], [3.515, 3.611, 0.08], [2.094, 8.518, 6.181], [2.277, 0.035, 4.755], [0.409, 3.647, 4.121], [2.972, 8.891, 2.979], [5.874, 2.743, 0.85], [7.357, 4.845, 2.294], [9.989, 6.219, 9.813], [6.127, 7.421, 2.046], [0.054, 7.612, 1.699], [7.967, 9.627, 4.199], [0.189, 8.944, 9.629], [8.792, 2.47, 2.721], [1.047, 4.067, 9.39], [9.877, 0.81, 5.286], [3.493, 4.01, 2.974], [6.657, 2.483, 8.515], [6.474, 5.054, 8.191], [7.395, 4.364, 10.416], [8.952, 4.099, 8.11], [0.328, 9.729, 3.448], [4.063, 5.937, 7.792], [1.685, 9.877, 0.912], [6.172, 2.813, 3.608], [2.984, 4.194, 5.428], [5.035, 5.679, 10.582], [5.304, 5.09, 4.497], [1.467, 1.57, 9.971], [3.722, 8.312, 0.163], [9.966, 5.38, 5.821], [6.836, 0.613, 2.666], [0.691, 2.951, 6.779], [8.349, 1.736, 7.069], [3.987, 0.908, 0.371], [1.271, 5.59, 7.339], [8.435, 6.973, 7.859], [3.943, 1.283, 3.064], [4.825, 9.851, 6.427], [5.632, 3.223, 6.323], [3.091, 6.381, 2.434], [7.909, 1.334, 0.175], [7.634, 6.911, 10.388], [8.145, 3.169, 5.12], [3.764, 1.609, 6.012], [2.341, 6.188, 0.046], [6.534, 7.684, 6.395], [9.698, 3.267, 0.566], [8.085, 9.343, 9.604], [7.4, 5.213, 5.883], [9.838, 1.378, 8.952], [1.095, 4.503, 1.669]], "Ti": [[6.578, 6.052, 1.053], [2.514, 6.81, 6.82], [1.232, 10.365, 9.296], [10.218, 1.583, 7.002], [2.799, 4.739, 1.398], [6.51, 9.578, 5.667], [7.914, 2.843, 1.057], [8.821, 6.637, 5.82], [3.293, 5.662, 4.142], [7.502, 3.46, 6.972], [5.296, 1.232, 1.787], [7.195, 8.306, 8.297], [0.982, 4.412, 5.632], [0.017, 3.174, 2.409], [7.062, 4.381, 4.049], [6.605, 9.22, 2.496], [3.974, 6.976, 9.494], [8.288, 5.418, 9.067], [1.085, 5.79, 9.21], [4.584, 9.913, 9.964], [5.058, 1.478, 7.151]]}}, "structure_relaxed_by_dft": {"cubic_cell_side_angstrom": 10.615, "positions_angstrom": {"Al": [[0.083, 2.68, 9.86], [3.113, 2.121, 9.977]], "Hf": [[9.517, 8.341, 3.342], [5.592, 5.933, 6.421], [9.392, 8.084, 0.085], [4.328, 2.852, 4.576], [5.487, 3.794, 9.709], [3.641, 9.105, 4.936], [2.156, 7.964, 1.378], [2.008, 0.177, 2.703], [0.593, 9.823, 5.565], [7.807, 0.734, 8.86], [8.019, 1.265, 4.287]], "O": [[4.019, 7.03, 5.435], [9.929, 8.252, 5.465], [1.732, 6.175, 4.903], [8.384, 8.867, 1.734], [4.154, 2.506, 8.61], [5.717, 0.224, 8.799], [3.023, 10.178, 8.999], [6.479, 0.838, 5.543], [5.448, 8.159, 8.997], [2.356, 7.448, 8.604], [8.489, 6.726, 3.988], [0.699, 0.076, 7.438], [1.059, 1.83, 2.196], [7.629, 9.798, 7.251], [5.619, 9.993, 1.072], [5.504, 9.127, 4.016], [3.542, 3.643, 0.118], [2.072, 8.51, 6.18], [2.297, 0.009, 4.77], [0.349, 3.689, 4.142], [2.942, 8.894, 2.974], [5.892, 2.746, 0.862], [7.336, 4.821, 2.311], [10.038, 6.226, 9.815], [6.157, 7.457, 2.04], [0.081, 7.669, 1.693], [7.971, 9.647, 4.153], [0.225, 8.937, 9.644], [8.807, 2.453, 2.736], [1.076, 4.053, 9.446], [9.883, 0.818, 5.315], [3.483, 4.0, 2.985], [6.672, 2.505, 8.538], [6.51, 5.054, 8.201], [7.424, 4.362, 10.442], [8.967, 4.107, 8.12], [0.307, 9.806, 3.471], [4.1, 5.972, 7.818], [1.705, 9.912, 0.904], [6.151, 2.801, 3.633], [2.956, 4.157, 5.422], [5.09, 5.715, 10.581], [5.292, 5.078, 4.52], [1.475, 1.563, 9.973], [3.759, 8.346, 0.156], [9.998, 5.444, 5.884], [6.837, 0.632, 2.654], [0.667, 2.971, 6.792], [8.343, 1.73, 7.077], [3.994, 0.934, 0.337], [1.321, 5.577, 7.376], [8.438, 6.984, 7.896], [3.93, 1.276, 3.066], [4.832, 9.755, 6.415], [5.635, 3.233, 6.34], [3.071, 6.373, 2.448], [7.905, 1.327, 0.172], [7.692, 6.899, 10.451], [8.139, 3.154, 5.135], [3.8, 1.573, 6.051], [2.383, 6.203, 0.041], [6.596, 7.674, 6.362], [9.72, 3.25, 0.578], [8.133, 9.359, 9.594], [7.417, 5.217, 5.881], [9.814, 1.43, 8.975], [1.055, 4.544, 1.681]], "Ti": [[6.601, 6.07, 1.08], [2.533, 6.83, 6.846], [1.28, 10.361, 9.341], [10.223, 1.595, 7.024], [2.769, 4.748, 1.422], [6.487, 9.59, 5.659], [7.933, 2.83, 1.068], [8.823, 6.684, 5.802], [3.302, 5.632, 4.158], [7.532, 3.472, 6.994], [5.278, 1.234, 1.777], [7.219, 8.334, 8.288], [0.961, 4.438, 5.656], [0.003, 3.196, 2.429], [7.046, 4.352, 4.068], [6.644, 9.272, 2.498], [4.006, 6.998, 9.513], [8.309, 5.429, 9.098], [1.112, 5.782, 9.238], [4.618, 9.951, 9.988], [5.077, 1.554, 7.222]]}}, "run_times": ["melt and quench on the learned potential PET-MAD-S 1.6 (with VASP's single points, to correct its pressure), 6 runs (98 to 101 atoms): 4,469 to 8,261 s each on 4 vCPUs (AMD EPYC, Intel Xeon).", "r²SCAN+rVV10 relaxation in VASP, 6 runs (98 to 101 atoms): 363 to 2,299 s each on 16 vCPUs (AMD EPYC, Intel Xeon).", "r²SCAN response to a field in VASP, 4 runs (98 to 101 atoms): 1,411 to 3,156 s each on 16 vCPUs (AMD EPYC, Intel Xeon).", "r²SCAN+rVV10 force constants in VASP, 4 runs (98 to 101 atoms): 715 to 902 s each on 16 vCPUs (AMD EPYC).", "r²SCAN+rVV10 elastic constants in VASP, 6 runs (98 to 101 atoms): 1,383 to 4,381 s each on 16 vCPUs (AMD EPYC, Intel Xeon).", "HSE06 levels in VASP, 4 runs (98 to 101 atoms): 243 to 471 s each on 16 vCPUs (AMD EPYC, Intel Xeon).", "r²SCAN optical spectrum in VASP, 4 runs (98 to 101 atoms): 750 to 1,093 s each on 16 vCPUs (AMD EPYC)."]}